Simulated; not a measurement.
{"formula": "LaTc2C2", "space_group": "Fddd", "property": "electric field gradients and quadrupole couplings", "method": {"name": "r²SCAN", "program": "dft", "known_error": "In our tests on 74 crystals, 83 quadrupole couplings of various elements lay typically 10% from the measured ones, and within 25% four times in five, though small ones can be far off."}, "notes": ["The gradients are for atoms at rest. Vzz is the tensor's principal value of largest size. A coupling is the size of eQVzz/h, for the isotope's tabulated quadrupole moment Q (Stone, IAEA, INDC(NDS)-0833, 2021)."], "caution": "Some of these results are doubtful; see the notes after them.", "structure": {"origin_choice": 2, "cell": {"a": 6.659, "b": 8.972, "c": 9.668}, "sites": [["La", "8a", 0.125, 0.125, 0.125], ["Tc", "16g", 0.125, 0.125, 0.4859], ["C", "16f", 0.125, 0.4405, 0.125]], "relaxed_in": "r²SCAN", "starting_structure": "a calculated one, made by putting other elements into a structure from the Materials Project or the Crystallography Open Database and relaxing it with the learned potential PET-OMat"}, "values": {"sites": {"La": {"Vzz_1e21_V_per_m2": -3.63, "asymmetry": 0.27, "Vzz_axis": "along b (towards a neighbouring C)", "isotope": "139La", "quadrupole_coupling_size_MHz": 18.1, "highest_NQR_line_MHz": 3.84}, "Tc": {"Vzz_1e21_V_per_m2": 10.4, "asymmetry": 0.42, "isotope": "99Tc", "quadrupole_coupling_size_MHz": 32.4, "highest_NQR_line_MHz": 5.33}, "C": {"Vzz_1e21_V_per_m2": -1.73, "asymmetry": 0.66}}}, "ground_state": {"method": "r²SCAN", "program": "dft", "energy_above_hull_meV_per_atom": 21, "magnetic_order": "none"}, "notes_on_the_results": {"notes": ["At Tc and C, a coarser mesh of k-points may change the gradient by up to a quarter, or by 0.04 × 10²¹ V/m² where it is small."]}, "run_times": {"this_property": ["r²SCAN single point with electric field gradients, 2 runs (10 atoms): 23 s (1,372 k-points) and 32 s (2,835 k-points) on 16 vCPUs (Intel Xeon)."]}}